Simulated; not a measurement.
{"formula": "Sr5Ga6O14", "space_group": "P2_1/c", "property": "point defect", "of": {"defect": "Si on Ga's site", "site": ["Ga", "4e", 0.3867, 0.0598, 0.2122]}, "method": {"name": "r²SCAN supercell at one k-point, searched from several starting structures in PBEsol, corrected for its size, and set against HSE06's band edges", "program": "VASP 6.6.1, with our DFT code for the band edges and the permittivity, and pydefect 0.10.1 for the correction", "known_error": "Twenty donors' levels were 0.15 eV from measured ones on average, but the seven deeper than 0.1 eV were 0.4 off and the worst 1.4; formation energies were 0.5 eV off for Schottky and Frenkel pairs, nearly all in halides, and a like calculation of neutral oxygen vacancies was 0.8 eV off."}, "notes": ["Charges from +1 to −1 were calculated, in a supercell of 100 atoms whose images lie 11.6 Å apart. There, at one mean-value k-point, away from Γ, VASP relaxed twelve defect structures with PBEsol, and then, with r²SCAN, the best at each charge that the defect held. A relaxation stops, often at its first step in the second functional, once it is predicted to gain under 4 meV more in the first or 8 meV in the second, and that gain is counted. One that runs out of steps may have up to 50 meV left. The size correction (after Kumagai and Oba) uses a static permittivity of 8.2 to 12.2 by axis. Of three sites it is on the one that is lowest at a charge of +1, by 0.31 and 0.36 eV in PBEsol. Its other charges were started only there, and on another site its levels may differ.", "The remaining notes are on the crystal's structure and ground state.", "The measured crystal that matches it was made under high pressure, and may be only metastable at normal pressure.", "The gap in r²SCAN is typically 20 to 30% too narrow, by our tests."], "caution": "Some of these results are doubtful; see the notes after them.", "structure": {"cell": {"a": 8.156, "b": 8.191, "c": 10.894, "beta": 92.33}, "sites": [["Sr", "2a", 0, 0, 0], ["Sr", "4e", 0.1593, 0.09, 0.469], ["Sr", "4e", 0.4083, 0.7477, 0.0026], ["Ga", "4e", 0.1043, 0.7287, 0.7394], ["Ga", "4e", 0.2688, 0.0862, 0.753], ["Ga", "4e", 0.3867, 0.0598, 0.2122], ["O", "4e", 0.1015, 0.1816, 0.8377], ["O", "4e", 0.1058, 0.7208, 0.9056], ["O", "4e", 0.1633, 0.5774, 0.1618], ["O", "4e", 0.228, 0.5819, 0.6515], ["O", "4e", 0.3369, 0.2381, 0.6387], ["O", "4e", 0.4133, 0.0586, 0.3771], ["O", "4e", 0.4243, 0.0104, 0.8654]], "relaxed_in": "r²SCAN", "starting_structure": "a measured one from the Crystallography Open Database"}, "values": {"host_band_gap_eV": 4.76, "stable_charges": [1, 0], "transition_levels": [{"charges": "+1/0", "above_valence_band_eV": 4.72, "below_conduction_band_eV": 0.04, "kind": "shallow donor"}], "formation_energy_with_fermi_level_at_valence_band_top_eV": {"+1": -2.62, "0": 2.1}, "formation_energy_with_fermi_level_in_mid_gap_eV": -0.24, "growth_for_these_energies": {"favours_the_defect": "most", "chemical_potentials_from_elements_at_0_K_eV": {"Si": -3.58, "Ga": -0.05}, "in_equilibrium_with": ["solid Sr₃Ga₄O₉ from the Materials Project", "solid SrGa₄ from the Materials Project", "solid Sr₂SiO₄ from the Materials Project"]}}, "ground_state": {"method": "r²SCAN", "program": "our DFT code", "energy_above_hull_meV_per_atom": 4, "magnetic_order": "none"}, "notes_on_the_results": {"notes": ["Aligned by the mean electrostatic potential, HSE06's valence-band top lies 0.77 eV below r²SCAN's, and its conduction-band bottom 0.31 eV above r²SCAN's, whose gap is 3.68 eV with the supercell's settings. Unless it is said below, a deep level stays put while those edges move, so its depth changes by that edge's shift.", "The level (+1/0) is shallow: no deeper state of its electron was found by a search that began in PBEsol, and a hydrogen-like model with a calculated band mass of 0.37 free-electron masses binds it by roughly 0.045 eV.", "At a charge of +1, it has 4 O at 1.60 to 1.67 Å, where Ga had 4 O at 1.80 to 1.88 Å.", "These energies put the crystal 4 meV per atom above its competing phases of other formulas, which is within the functional's error, so it is taken as level with them, which narrows the chemical potentials' range or fixes them.", "With the Fermi level at the valence-band top, the formation energy is 8.32 eV at a charge of −1. By these runs that charge is never stable, and in a larger cell the defect may not keep it.", "O₂ is taken as no richer than at 1000 K and 1 bar, and all else is at 0 K. With the Fermi level less than 2.62 eV above the valence-band top its energy is below zero, so it would form until it had pushed the Fermi level back.", "Only the nearest neighbours are listed, so longer bonds may be left out. HSE06 often makes so wide a gap too narrow, by a few tenths of an eV or, in the widest, by over 2 eV, so levels may lie further from one edge or both than is given, and one just inside the true gap may be missed. The edges' error also passes into the formation energies of charged states, and of those with a shallow or localised carrier."]}, "run_times": {"this_property": ["Our DFT code, r²SCAN single point (50 atoms, 18 k-points): 12 s on 16 vCPUs (AMD EPYC).", "Our DFT code, HSE06 single point with band energies (50 atoms, 8 k-points, bands at 1 k-point): 2.8 min on 32 vCPUs (AMD EPYC).", "Our DFT code, r²SCAN single point with band energies (50 atoms, 36 k-points, bands at 4 k-points): 19 s on 16 vCPUs (AMD EPYC).", "Our DFT code, r²SCAN DFPT Γ-point phonons, permittivity and Born charges with their ground state (50 atoms, 18 k-points, further k-points of its own for the field's response): 5.1 min on 16 vCPUs (AMD EPYC).", "pydefect, finite-size charge corrections, 16 runs: 2 to 4 s each on 4 vCPUs, summing to 39 s.", "Its runs, timed or not, include those on the perfect crystal, and any on an element, but not those behind its hull of competing phases."]}}